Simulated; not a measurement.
{"formula": "LaPd4In2Al", "space_group": "R-3m", "property": "orbital make-up of the electronic states", "method": {"name": "r²SCAN, with Löwdin's projections of the states", "program": "our DFT code", "known_error": "In our tests on 61 crystals, our DFT code and VASP agreed within 0.05 eV on a centre and 1 point on a share nine times in ten, but another choice of orbitals often changes a share by 10 to 60% of itself, and typically moves a centre by 0.1 eV, or by 0.3 for an early metal's d and 0.7 for a metal's p."}, "notes": ["Our DFT code projects the states on free atoms' orbitals, made orthogonal by Löwdin's method, and our own script averages over energy, so counts and shares are approximate.", "A shell's centre is the mean energy of the middle 80% of its filled states, over all its element's atoms, and its marks are the means around their 10% and 90% points. Its count includes its share of the bonds, so a formally empty shell has one too.", "Energies are from the Fermi level, and states are counted down to −12 eV, or −17 for La 5d, In 5s, In 5p and Al 3p. A shell may have gaps between its marks, so its centre is a mean and needn't be a level. Weight in a distant band can pull a mark far out, and the centre too.", "Densities of states are of both spins, and are converged to about 5%, except beside narrow peaks and in dips. Those at the Fermi level are averaged over about 0.1 eV, so beside a steep edge they take in its tail.", "The rest of the states lies in shells that aren't named, such as most elements' outer s, or in no orbital, as between the atoms. Most metals' empty p shells aren't projected on, so their neighbours' counts and shares take in part of that weight.", "The d shell of La is wide enough to take in part of the neighbours' states, so its weight in the filled states and at the Fermi level can be too high.", "The f shell of La is empty in the free atom, so its count is mixed in from other states, and its weight in the filled states and at the Fermi level depends much on the projection.", "These states are calculated without spin–orbit coupling, which would split In 5p."], "structure": {"cell": {"a": 4.498, "c": 26.529}, "sites": [["La", "3a", 0, 0, 0], ["Pd", "6c", 0, 0, 0.137], ["Pd", "6c", 0, 0, 0.4045], ["In", "6c", 0, 0, 0.2413], ["Al", "3b", 0, 0, 0.5]], "relaxed_in": "r²SCAN", "starting_structure": "a calculated one from the Alexandria database"}, "values": {"filled_shells": {"La 5d": {"electrons_per_atom": 1.9, "centre_eV": -2.02, "lower_mark_eV": -5.2, "upper_mark_eV": -0.2}, "La 4f": {"electrons_per_atom": 0.1, "centre_eV": -1.83, "lower_mark_eV": -4.1, "upper_mark_eV": -0.2}, "Pd 4d": {"electrons_per_atom": 9.3, "centre_eV": -3.35, "lower_mark_eV": -4.8, "upper_mark_eV": -2.1}, "In 5s": {"electrons_per_atom": 1.1, "centre_eV": -6.16, "lower_mark_eV": -8.1, "upper_mark_eV": -1.7}, "In 5p": {"electrons_per_atom": 2.1, "centre_eV": -2.96, "lower_mark_eV": -6.1, "upper_mark_eV": -0.4}, "Al 3p": {"electrons_per_atom": 2.0, "centre_eV": -4.18, "lower_mark_eV": -7.4, "upper_mark_eV": -0.8}}, "states_at_the_fermi_level_per_eV_per_atom": 0.49, "mean_states_per_eV_per_atom_in_ranges_from_the_fermi_level": {"−1.5 to 0 eV": 0.44, "−0.3 to 0 eV": 0.48, "0 to 0.3 eV": 0.5, "0 to 1.5 eV": 0.46}, "shares_at_the_fermi_level_percent": {"In 5p": 26, "La 5d": 24, "Pd 4d": 22, "Al 3p": 8, "In 5s": 4, "La 4f": 2, "the rest": 14}, "states_at_the_fermi_level_per_eV_per_atom_of_its_element": {"La 5d": 0.92, "La 4f": 0.079, "Pd 4d": 0.22, "In 5s": 0.07, "In 5p": 0.51, "Al 3p": 0.3}}, "ground_state": {"method": "r²SCAN", "program": "our DFT code", "energy_above_hull_meV_per_atom": 76, "magnetic_order": "none"}, "notes_on_the_results": {"notes": ["Within 1.5 eV of the Fermi level the density of states, per eV and atom and averaged over about 0.1 eV, is highest (0.59) at −0.75 eV. Within 1.5 eV of the Fermi level it is lowest (0.28) at −1.45 eV."]}, "run_times": {"this_property": ["Our DFT code, r²SCAN single point with density of states (8 atoms, 9×9×9 k-mesh, 17×17×17 k-mesh for the density of states): 37 s on 16 vCPUs (Intel Xeon)."]}}